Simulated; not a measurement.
{"formula": "CoTaTe3", "space_group": "P2_1/m", "property": "orbital make-up of the electronic states", "method": {"name": "r²SCAN+rVV10, with Löwdin's projections of the states", "program": "our DFT code", "known_error": "In our tests on 61 crystals, our DFT code and VASP agreed within 0.05 eV on a centre and 1 point on a share nine times in ten, but another choice of orbitals often changes a share by 10 to 60% of itself, and typically moves a centre by 0.1 eV, or by 0.3 for an early metal's d and 0.7 for a metal's p."}, "notes": ["Our DFT code projects the states on free atoms' orbitals, made orthogonal by Löwdin's method, and our own script averages over energy, so counts and shares are approximate.", "A shell's centre is the mean energy of the middle 80% of its filled states, over all its element's atoms, and its marks are the means around their 10% and 90% points. Its count includes its share of the bonds, so a formally empty shell has one too.", "Energies are from the Fermi level, and states are counted down to −12 eV, or −17 for Ta 5d, Te 5s and Te 5p. A shell may have gaps between its marks, so its centre is a mean and needn't be a level. Weight in a distant band can pull a mark far out, and the centre too.", "Densities of states are of both spins, and are converged to about 5%, except beside narrow peaks and in dips. Those at the Fermi level are averaged over about 0.1 eV, so beside a steep edge they take in its tail.", "The rest of the states lies in shells that aren't named, such as most elements' outer s, or in no orbital, as between the atoms. Most metals' empty p shells aren't projected on, so their neighbours' counts and shares take in part of that weight.", "These states are calculated without spin–orbit coupling, which would split Ta 5d and Te 5p.", "The remaining notes are on the crystal's structure and ground state.", "r²SCAN+rVV10 can give a metal moments that are too large, or that the real one lacks, and can choose the wrong order."], "caution": "The crystal's structure or ground state is in some doubt; see the notes after the results.", "values": {"filled_shells": {"Co 3d": {"electrons_per_atom": 7.8, "centre_eV": -2.38, "lower_mark_eV": -4.2, "upper_mark_eV": -0.7}, "Ta 5d": {"electrons_per_atom": 4.0, "centre_eV": -2.76, "lower_mark_eV": null, "upper_mark_eV": -0.8}, "Te 5s": {"electrons_per_atom": 1.8, "centre_eV": -11.45, "lower_mark_eV": -12.5, "upper_mark_eV": -7.1}, "Te 5p": {"electrons_per_atom": 4.3, "centre_eV": -3.13, "lower_mark_eV": -5.4, "upper_mark_eV": -0.9}}, "states_at_the_fermi_level_per_eV_per_atom": 0.35, "mean_states_per_eV_per_atom_in_ranges_from_the_fermi_level": {"−1.5 to 0 eV": 0.8, "−0.3 to 0 eV": 0.4, "0 to 0.3 eV": 0.3, "0 to 1.5 eV": 0.55}, "shares_at_the_fermi_level_percent": {"Co 3d": 38, "Te 5p": 31, "Ta 5d": 27, "Te 5s": 1, "the rest": 4}, "states_at_the_fermi_level_per_eV_per_atom_of_its_element": {"Co 3d": 0.66, "Ta 5d": 0.47, "Te 5s": 0.005, "Te 5p": 0.18}}, "structure": {"cell": {"a": 7.5, "b": 3.631, "c": 10.287, "beta": 112.66}, "sites": [["Co", "2e", 0.0198, 0.25, 0.4124], ["Ta", "2e", 0.9709, 0.25, 0.7971], ["Te", "2e", 0.2389, 0.25, 0.6771], ["Te", "2e", 0.3114, 0.25, 0.3419], ["Te", "2e", 0.785, 0.25, -0.0005]], "relaxed_in": "r²SCAN+rVV10", "starting_structure": "a calculated one, made by putting other elements into a structure from the Materials Project or the Crystallography Open Database and relaxing it with the learned potential PET-OMat"}, "ground_state": {"method": "r²SCAN+rVV10", "program": "our DFT code", "energy_above_hull_meV_per_atom": 44, "magnetic_order": "antiferromagnetic", "kind_of_order_is_decided_in_this_method": false}, "notes_on_the_results": {"notes": ["Part of Ta 5d lies far down, among the s bands, which pull its lower mark down to −7.4 eV, so that isn't given as a value.", "Within 1.5 eV of the Fermi level the density of states, per eV and atom and averaged over about 0.1 eV, is highest (1.17) at −1.40 eV. Within 1.5 eV of the Fermi level it is lowest (0.23) at +0.50 eV.", "The remaining notes are on the crystal's structure and ground state.", "The magnetic order is undecided, since the lowest states are too close to rank with confidence."]}, "run_times": {"this_property": ["Our DFT code, r²SCAN+rVV10 single point with density of states (20 atoms, 120 k-points, 630-point k-mesh for the density of states, spin-polarised): 4.5 min on 16 vCPUs (AMD EPYC)."]}}